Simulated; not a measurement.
{"formula": "La4N3", "space_group": "R-3m", "property": "Bader charges", "method": {"name": "r²SCAN+rVV10, with Bader's analysis of the density", "program": "our DFT code", "known_error": "In our tests on over 100 crystals, our DFT code's and VASP's mean charges of an element differed by 0.01 e in the median, and by about 0.3 e at most, in perchlorates, where our DFT code's match a calculation with all the electrons."}, "notes": ["Sites are numbered by element in the order of the structure's list, and are given only where an element's atoms differ by 0.05 e or more.", "A Bader charge is not an oxidation state: in a salt it's usually smaller, and in an alloy it also counts how the atoms share the space.", "Our own script averages the atoms' charges, and gives any maximum of the density on a bond between two like atoms of a non-metal or metalloid to those atoms.", "Electrons between the atoms, as in an electride, count as an atom's unless the density has a maximum there."], "caution": "The crystal's structure or ground state is in some doubt; see the notes after the results.", "values": {"mean_charges_e": {"La": 1.4, "N": -1.82}, "charges_of_unlike_sites_e": {"La1": 1.18, "La2": 1.62}, "mean_basin_volumes_Å3": {"La": 25.3, "N": 16.2}, "electrons_outside_the_atoms_per_formula_unit": 0.15}, "structure": {"cell": {"a": 3.724, "c": 38.005}, "sites": [["La", "6c", 0, 0, 0.1163], ["La", "6c", 0, 0, 0.3719], ["N", "3a", 0, 0, 0], ["N", "6c", 0, 0, 0.2484]], "relaxed_in": "r²SCAN+rVV10", "starting_structure": "a calculated one, made by putting other elements into a structure from the Materials Project or the Crystallography Open Database and relaxing it with the learned potential PET-OMat"}, "ground_state": {"method": "r²SCAN+rVV10", "program": "our DFT code", "energy_above_hull_meV_per_atom": 0, "magnetic_order": "ferromagnetic", "kind_of_order_is_decided_in_this_method": false}, "notes_on_the_results": {"notes": ["The density has maxima away from the nuclei, whose 0.15 electrons per formula unit belong to no atom.", "The remaining notes are on the crystal's structure and ground state.", "The magnetic order is undecided, since no order with opposed spins was tried. DFT often gives a metal weak moments that the real one lacks, so this one's may not be real."]}, "run_times": {"this_property": ["Our DFT code, r²SCAN+rVV10 single point with Bader charges, 2 runs (7 atoms, 675 k-points, spin-polarised): 21 to 23 s each on 16 vCPUs (AMD EPYC)."]}}